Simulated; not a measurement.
{"formula": "Bi2SbTe3", "space_group": "P-3m1", "property": "optical response and colour of a metal", "method": {"name": "r²SCAN+rVV10", "program": "dft", "known_error": "In our tests on 21 metals, its reflectance near 633 nm missed the measured one by 4 percentage points in the median, but by 19 to 28 in copper, TiN and AuAl₂, and in an earlier test by 38 in VN."}, "notes": ["The spectrum is that of independent particles, without local fields or spin–orbit coupling. The free electrons' damping isn't calculated, but taken as 0.1 eV. The transitions between bands are smeared by 0.1 eV, and their lifetimes, which would smooth peaks and dips, are left out.", "A reflectance is a flat surface's at normal incidence, and the colour is that of its mirror reflection in daylight. They and ε are means over polarisations. The film is free-standing and has that mean ε, and the sunlight is AM1.5G. The sphere is far smaller than the wavelength, and a value for a range is a mean over photon energy.", "Local fields would change ε most for light polarised perpendicular to its layers."], "caution": "Some of these results are doubtful; see the notes after them.", "values": {"unscreened_plasma_energy_of_free_electrons_eV": null, "polarisation_of_plasmon_and_onset": "none, as they are those of the mean ε", "lowest_plasmon_eV": null, "interband_onset_eV": null, "reflectance_percent": {"450 nm": 75, "550 nm": 71, "633 nm": 67, "650 nm": 65}, "permittivity_at_633_nm": {"ε1": 22, "ε2": 59}, "interband_ε2": {"0.5 eV": 15, "0.75 eV": 13, "1 eV": 15, "1.25 eV": 21, "1.5 eV": 32, "2 eV": 59, "3 eV": 16, "5 eV": 2.5}, "colour_CIELAB": {"L*": 87, "a*": -1, "b*": -3, "C*": 4}, "sunlight_absorbed_by_an_opaque_piece_percent": 37, "daylight_through_a_10_nm_film_percent": 6, "width_of_hyperbolic_range_eV": 0.0, "absorption_of_a_small_sphere_in_water_um2_per_um3": {"400 to 700 nm": 6.1, "700 to 1350 nm": 1.5}, "mean_interband_ε2_from_800_to_2500_nm": 19}, "structure": {"cell": {"a": 4.382, "c": 24.654}, "sites": [["Bi", "2c", 0, 0, 0.1299], ["Bi", "2d", "1/3", "2/3", 0.2955], ["Sb", "2d", "1/3", "2/3", 0.5304], ["Te", "2c", 0, 0, 0.3656], ["Te", "2d", "1/3", "2/3", 0.0603], ["Te", "2d", "1/3", "2/3", 0.7871]], "relaxed_in": "r²SCAN+rVV10", "starting_structure": "a calculated one from the Open Quantum Materials Database"}, "ground_state": {"method": "r²SCAN+rVV10", "program": "dft", "energy_above_hull_meV_per_atom": 7, "magnetic_order": "none"}, "notes_on_the_results": {"notes": ["In this method it is a semimetal, whose few free carriers depend on how the Fermi level is smeared. Their plasma energy comes out about 0.2 eV (0.3 across c and 0.1 along c), which is too rough to count as a value, and the plasmon gets none either.", "Up to 8 eV, the mean ε₂ of the transitions between bands has local peaks of 60 at 2.1 eV and 5.8 at 7.2 eV. It is already over 1 at 0.3 eV, the lowest energy that is looked at, so no onset is given.", "At 633 nm, depending on the polarisation, it reflects 69% across c and 62% along c, a contrast of 7 points.", "Between 0.5 and 5 eV, a small sphere of it in water absorbs with its most prominent peak at 4.99 eV, where its cross-section for each volume is 207 μm² per μm³ and ε is −3.6 + 1.9i for the polarisation that absorbs most. The sphere's plasmon needs ε₁ near −3.5 and a small ε₂.", "From 7.12 eV to 7.44 eV, ε₁ is negative for one polarisation and positive for another, and that is the widest of several such stretches. But to count as hyperbolic it has to be larger in size than ε₂ in both, and no such range is 0.05 eV wide. Within that stretch it comes nearest at 7.21 eV, where ε is −1.4 + 6.5i across c and 0.91 + 4.3i along c.", "The remaining notes are on the crystal's structure and ground state.", "The ground state's bands, in r²SCAN+rVV10, touch or overlap only slightly, and that functional can close a real gap.", "Spin–orbit coupling takes the ground state's density of states at the Fermi level from 0.02 to 0.08 per eV per atom."]}, "run_times": {"this_property": ["r²SCAN+rVV10 single point with independent-particle optics (12 atoms, 144 k-points, 109 empty bands): 37 min on 4 vCPUs (AMD EPYC)."]}}